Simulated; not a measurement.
{"formula": "Mg5Pd3", "space_group": "P-62m", "property": "electric field gradients and quadrupole couplings", "method": {"name": "r²SCAN", "program": "our DFT code", "known_error": "In our tests on 74 crystals, 83 quadrupole couplings of various elements lay typically 10% from the measured ones, and within 25% four times in five, though small ones can be far off."}, "notes": ["The gradients are for atoms at rest. Vzz is the tensor's principal value of largest size. A coupling is the size of eQVzz/h, for the isotope's tabulated quadrupole moment Q (Stone, IAEA, INDC(NDS)-0833, 2021). A site's number counts its element's sites in the structure's order.", "The gradient at Pd is what is left of large parts that cancel. In our repeats of gradients over 0.3 × 10²¹ V/m² that passed our other checks, our DFT code's and VASP's sizes differed by over a quarter at 3 of 36 sites of Pd and 12 of 55 of Pt."], "caution": "Some of these results are doubtful; see the notes after them.", "structure": {"cell": {"a": 7.364, "c": 2.923}, "sites": [["Mg", "2c", "1/3", "2/3", 0], ["Mg", "3f", 0.2412, 0, 0], ["Pd", "3g", 0.6228, 0, 0.5]], "relaxed_in": "r²SCAN", "starting_structure": "a calculated one from the Alexandria database"}, "values": {"sites": {"Mg1": {"Vzz_1e21_V_per_m2": 0.38, "asymmetry": 0.0, "Vzz_axis": "along c (towards a neighbouring Mg)", "isotope": "25Mg", "quadrupole_coupling_size_MHz": 1.82, "highest_NQR_line_MHz": 0.546}, "Mg2": {"Vzz_1e21_V_per_m2": -1.65, "asymmetry": 0.3, "Vzz_axis": "at right angles to c", "isotope": "25Mg", "quadrupole_coupling_size_MHz": 7.95, "highest_NQR_line_MHz": 2.34}, "Pd": {"Vzz_1e21_V_per_m2": -9.6, "asymmetry": 0.46, "isotope": "105Pd", "quadrupole_coupling_size_MHz": 153, "highest_NQR_line_MHz": 44.3}}}, "ground_state": {"method": "r²SCAN", "program": "our DFT code", "energy_above_hull_meV_per_atom": 40, "magnetic_order": "none"}, "notes_on_the_results": {"notes": ["At Pd, a coarser mesh of k-points may change the gradient by up to a quarter, or by 0.04 × 10²¹ V/m² where it is small."]}, "run_times": {"this_property": ["Our DFT code, r²SCAN single point with electric field gradients (8 atoms, 3,388 k-points): 15 s on 16 vCPUs (Intel Xeon).", "Our DFT code, r²SCAN single point with electric field gradients (8 atoms, 1,782 k-points): 41 s on 4 vCPUs (Intel Xeon).", "Together these used 6.7 vCPU-minutes."]}}